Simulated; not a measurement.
{"formula": "InSe", "space_group": "R3m", "property": "a dopant's or impurity's charge states, levels and formation energy", "of": {"defect": "N on Se's site", "site": ["Se", "3a", 0, 0, 0.4938]}, "series": ["Guests on Se's site in InSe (R3m)", "N on Se's site in different crystals"], "results": {"r²SCAN+rVV10": {"method": {"name": "r²SCAN+rVV10 supercell at one k-point, searched from several starting structures in PBEsol, corrected for its size, and set against HSE06's band edges, with the energies of the states that are stable or nearly so from a larger supercell of 128 atoms at four k-points", "program": "VASP 6.6.1 for the supercells and the alignment of the band edges, and our DFT code for the host's permittivities, gap in HSE06 and competing phases, with our own scripts for the search, the relaxations and the size correction", "known_error": "As it's run here, 23 levels of single acceptors were 0.20 eV from measured ones on average, or 48% of their mean depth, and mostly too deep. It gave no value for 1 more, which may be the harder ones. The tests of the method as it's run here weren't blind: the calculation, and our rules for which values count, were refined after results on those cases had been seen, though nothing was fitted to them. With earlier builds and no larger supercell, a blind test missed our pass mark on 15 acceptors, whose depths were 0.20 eV from measured ones on average (75% of the mean depth), and mostly too large. Formation energies were checked only for 8 interstitial 3d metals in Si, and were 0.43 eV (16%) from measured ones on average, and mostly too low.", "formation_energies": "They are VASP's, all raised by 0.12 eV, which is our DFT code's difference from it on single points at a charge of −1, each with its own elements. That is because VASP's PAW files here are lighter."}, "values": {"host_band_gap_in_HSE06_eV": 1.16, "stable_charges": [0, -1], "transition_levels": [{"charges": "0/-1", "above_valence_band_eV": 0.17, "below_conduction_band_eV": 0.98, "kind": "probably a shallow acceptor"}], "formation_energy_with_fermi_level_at_valence_band_top_eV": {"0": 2.83, "-1": 3.0}, "formation_energy_with_fermi_level_in_mid_gap_eV": 2.43, "growth_for_these_energies": {"favours_the_defect": "most", "chemical_potentials_from_elements_at_0_K_eV": {"N": -1.03, "Se": -1.31}, "in_equilibrium_with": ["elemental In", "N₂ gas at 1000 K and 1 bar"]}, "unpaired_electrons": {"0": 1, "-1": 0}}, "bader_charges": {"method": "Bader's partition of r²SCAN+rVV10's density in our DFT code, on VASP's structures and spins, in units of e. They are usually much smaller than formal charges.", "by_the_cell's_charge": {"0": {"guest": -1.29, "atom_that_it_replaces": -0.77, "nearest_neighbours": [{"element": "In", "count": 3, "mean_charge": 0.94, "in_the_perfect_crystal": 0.77}]}, "−1": {"guest": -1.39, "atom_that_it_replaces": -0.77, "nearest_neighbours": [{"element": "In", "count": 3, "mean_charge": 0.94, "in_the_perfect_crystal": 0.77}]}}}, "second_code": {"method": "Our DFT code repeated the stable states in r²SCAN+rVV10 as single points on VASP's structures and spins, with its own PAW files and its own energies of the elements. It then searched each for a lower electronic state, with the spin free and the atoms held. The structures, the band edges, any change in a larger supercell and any hydrogen-like estimate are taken from the first calculation, so those aren't checked.", "levels_above_valence_band": {"(0/−1)": {"VASP_eV": 0.17, "dft_eV": 0.17, "difference_as_percent_of_the_gap": 0.1}}, "formation_energy_from_the_elements_in_mid_gap": {"VASP_eV": 2.58, "dft_eV": 2.7, "difference_as_percent": 4.6}, "search_by_charge": {"0": "It found no state more than 0.05 eV lower.", "−1": "It found no state more than 0.05 eV lower."}}}, "HSE06": {"method": {"name": "HSE06 supercell at one k-point, with the atoms relaxed from where r²SCAN+rVV10 left them after a search in PBEsol, and corrected for its size, with r²SCAN+rVV10's changes of energy in a larger supercell of 128 atoms at four k-points", "program": "Our DFT code, after the semilocal runs in VASP 6.6.1, with our own scripts for the search, the relaxations and the size correction", "known_error": "As it's run here, 22 levels of single acceptors were 0.12 eV from measured ones on average, or 29% of their mean depth. It gave no value for 2 more, which may be the harder ones. The tests of the method as it's run here weren't blind: the calculation, and our rules for which values count, were refined after results on those cases had been seen, though nothing was fitted to them."}, "values": {"host_band_gap_eV": 1.15, "stable_charges": [0, -1], "transition_levels": [{"charges": "0/-1", "above_valence_band_eV": 0.3, "below_conduction_band_eV": 0.85}]}}, "DD-RSH-CAM": {"method": {"name": "DD-RSH-CAM supercell at one k-point, with the atoms relaxed from where r²SCAN+rVV10 left them after a search in PBEsol, and corrected for its size, with r²SCAN+rVV10's changes of energy in a larger supercell of 128 atoms at four k-points", "program": "Our DFT code, after the semilocal runs in VASP 6.6.1, with our own scripts for the search, the relaxations and the size correction", "known_error": "As it's run here, 20 levels of single acceptors were 0.53 eV from measured ones on average, or 122% of their mean depth, and mostly too deep. We count that as a miss. It gave no value for 4 more, which may be the harder ones. The tests of the method as it's run here weren't blind: the calculation, and our rules for which values count, were refined after results on those cases had been seen, though nothing was fitted to them."}, "values": {"host_band_gap_eV": 1.45, "stable_charges": [0, -1], "transition_levels": [{"charges": "0/-1", "above_valence_band_eV": 0.55, "below_conduction_band_eV": 0.9}], "capture_of_a_carrier": {"charge_before": 0, "captures": "electron", "zero_phonon_line_eV": 0.9, "relaxation_energy_eV": 0.29, "mean_phonon_energy_meV": 22, "huang_rhys_factor": 13.5, "classical_barrier_to_nonradiative_capture_eV": 0.31, "emission_peak_if_radiative_eV": 0.6, "emission_width_at_300_K_eV": 0.3}}}}, "formation_energy_from_the_elements_in_mid_gap": {"about": "The guest comes from its element at 0 K, and any atom that it replaces returns to its own, so no compound limits their chemical potentials. The Fermi level is in the middle of HSE06's gap, and each method has its own lowest charge there. The elements have r²SCAN's structures and magnetic orders in each method, but for weak moments and moves worth under 0.05 eV, and any change that r²SCAN found in a larger supercell is added in each. Unless it's noted otherwise, the r²SCAN and rev-vdW-DF2 values are VASP's, shifted by our DFT code's difference from it on single points in r²SCAN. The HSE06 value comes from the same code and supercells as its levels, with no dispersion forces. The rev-vdW-DF2 value comes from single points in VASP on r²SCAN's structures and spins, at each charge within 0.5 eV of the lowest in r²SCAN. HSE06's and rev-vdW-DF2's formation energies haven't been checked against measurements.", "r²SCAN+rVV10": {"program": "VASP, shifted towards our DFT code", "charge": -1, "energy_eV": 2.7}, "HSE06": {"program": "our DFT code", "charge": -1, "energy_eV": 2.96, "by_charge_with_fermi_level_at_valence_band_top_eV": {"0": 3.23, "−1": 3.53}}, "rev-vdW-DF2": {"program": "VASP, shifted towards our DFT code", "charge": -1, "energy_eV": 2.48}, "agreement": {"on_the_sign": "they agree", "spread_eV": 0.48, "spread_as_percent_of_the_mean_size": 18}}, "explaining_quantities": {"about": "These are for the first supercell, and the charges that came out stable, except those whose energy is only an estimate. Each functional relaxes from the last one's structure, and stops once it's predicted to gain under 8 meV more (16 in r²SCAN, after its first step), so distances may be a few hundredths of an Å off its own minimum, or still the last one's. One k-point can split bonds that should be equal, by as much as 6% for a soft centre in a narrow gap, and so a splitting of that size doesn't show a real distortion. A guest's move off its site may be false too. Orbitals are Kohn–Sham ones at the supercell's one k-point, which misses the band edges, and count from that functional's own valence-band top with no correction for the cell's charge, so they aren't transition levels. The nearest atoms needn't all be bonded.", "host_band_edges_on_r²SCAN+rVV10's_structure_with_the_mean_potentials_aligned": {"r²SCAN+rVV10": {"valence_band_top_eV": 0.0, "conduction_band_bottom_eV": 0.79}, "HSE06": {"valence_band_top_eV": -0.2, "conduction_band_bottom_eV": 0.96}}, "host_static_permittivity_in_r²SCAN_principal_values": [7.6, 10.7, 10.7], "r²SCAN+rVV10": {"moments_and_shares": "within VASP's atomic spheres", "nearest_atoms_of_the_replaced_atom_Å": {"In": [2.65, 2.65, 2.65]}, "by_charge": {"0": {"no_atom_moved_in_this_functional": true, "nearest_atoms_Å": {"In": [2.15, 2.15, 2.15]}, "guest_off_its_site_Å": 0.59, "largest_move_of_a_host_atom_Å": 0.28, "the_cell's_moment_μB": 1, "moment_on_the_guest_μB": 0.29, "highest_filled_orbital": {"eV": -0.11, "percent_on_the_guest": 5}, "lowest_empty_orbital": {"eV": 0.18, "percent_on_the_guest": 26}}, "-1": {"no_atom_moved_in_this_functional": true, "nearest_atoms_Å": {"In": [2.14, 2.14, 2.14]}, "guest_off_its_site_Å": 0.43, "largest_move_of_a_host_atom_Å": 0.34, "the_cell's_moment_μB": 0, "highest_filled_orbital": {"eV": 0.06, "percent_on_the_guest": 19}, "lowest_empty_orbital": {"eV": 1.58, "percent_on_the_guest": 4}}}}, "HSE06": {"moments_and_shares": "Hirshfeld's and Voronoi's, in our DFT code", "nearest_atoms_of_the_replaced_atom_Å": {"In": [2.64, 2.64, 2.64]}, "by_charge": {"0": {"nearest_atoms_Å": {"In": [2.14, 2.14, 2.14]}, "guest_off_its_site_Å": 0.64, "largest_move_of_a_host_atom_Å": 0.26, "the_cell's_moment_μB": 1, "moment_on_the_guest_μB": 0.55, "highest_filled_orbital": {"eV": -0.16, "percent_on_the_guest": 2}, "lowest_empty_orbital": {"eV": 0.57, "percent_on_the_guest": 40}}, "-1": {"nearest_atoms_Å": {"In": [2.12, 2.12, 2.12]}, "guest_off_its_site_Å": 0.46, "largest_move_of_a_host_atom_Å": 0.34, "the_cell's_moment_μB": 0, "highest_filled_orbital": {"eV": 0.03, "percent_on_the_guest": 15}, "lowest_empty_orbital": {"eV": 1.99, "percent_on_the_guest": 4}}}}, "DD-RSH-CAM": {"moments_and_shares": "Hirshfeld's and Voronoi's, in our DFT code", "nearest_atoms_of_the_replaced_atom_Å": {"In": [2.64, 2.64, 2.64]}, "by_charge": {"0": {"nearest_atoms_Å": {"In": [2.15, 2.15, 2.16]}, "guest_off_its_site_Å": 0.73, "largest_move_of_a_host_atom_Å": 0.23, "the_cell's_moment_μB": 1, "moment_on_the_guest_μB": 0.74, "highest_filled_orbital": {"eV": -0.2, "percent_on_the_guest": 1}, "lowest_empty_orbital": {"eV": 1.26, "percent_on_the_guest": 49}}, "-1": {"nearest_atoms_Å": {"In": [2.09, 2.09, 2.1]}, "guest_off_its_site_Å": 0.5, "largest_move_of_a_host_atom_Å": 0.35, "the_cell's_moment_μB": 0, "highest_filled_orbital": {"eV": -0.02, "percent_on_the_guest": 12}, "lowest_empty_orbital": {"eV": 2.27, "percent_on_the_guest": 4}}}}}, "structure": {"host": {"relaxed_in": "r²SCAN+rVV10", "relaxed_by": "our DFT code", "cell": {"a": 4.019, "c": 25.252}, "sites": [["In", "3a", 0, 0, 0], ["In", "3a", 0, 0, 0.1103], ["Se", "3a", 0, 0, 0.2832], ["Se", "3a", 0, 0, 0.4938]], "starting_structure": "a calculated one from the Materials Project"}, "defect_in_r²SCAN+rVV10": {"supercell_vectors_Å": [[-8.038, 2.32, -8.417], [-2.01, -8.122, -8.417], [-10.048, 1.16, 8.417]], "the_16_nearest_atoms_from_the_guest_by_charge_Å": {"0": [["In", 0.0, -2.05, -0.63], ["In", 1.78, 1.02, -0.63], ["In", -1.78, 1.04, -0.62], ["Se", -3.94, 0.0, 0.58], ["Se", 1.97, 3.41, 0.56], ["Se", 3.94, -0.01, 0.57], ["Se", -1.96, -3.43, 0.57], ["Se", 1.98, -3.44, 0.56], ["Se", -1.98, 3.44, 0.57], ["In", -2.0, 1.16, -3.43], ["In", 0.0, -2.3, -3.44], ["In", 1.99, 1.16, -3.45], ["Se", 0.01, -2.31, 3.67], ["Se", -2.01, 1.17, 3.67], ["Se", 2.01, 1.16, 3.68], ["In", -4.03, -2.33, -0.67]], "-1": [["In", 1.74, 0.99, -0.76], ["In", 0.0, -2.0, -0.76], ["In", -1.74, 1.01, -0.75], ["Se", -3.94, -0.01, 0.42], ["Se", 1.97, 3.41, 0.42], ["Se", 3.94, -0.02, 0.43], ["Se", -1.97, -3.42, 0.42], ["Se", -1.98, 3.43, 0.42], ["Se", 1.98, -3.44, 0.41], ["Se", 0.0, -2.32, 3.52], ["Se", 2.01, 1.15, 3.52], ["Se", -2.02, 1.16, 3.53], ["In", 1.98, 1.14, -3.56], ["In", -1.99, 1.15, -3.55], ["In", 0.0, -2.29, -3.56], ["In", 0.0, 4.63, -0.84]]}}}, "notes": {"on all the methods": ["Charges from +1 to −1 were calculated, in a supercell of 48 atoms whose images lie 11.9 Å apart. There, at one mean-value k-point, away from Γ, VASP relaxed 32 defect structures with PBEsol, and then, with r²SCAN+rVV10, the best at each charge that the defect held. A relaxation stops, often at its first step in the second functional, once it is predicted to gain under 4 meV more in the first or 8 meV in the second (16 after its first step), and that gain is counted. One that runs out of steps may have up to 50 meV left. The size correction (after Kumagai and Oba) uses a static permittivity of 7.6 to 10.7 by axis. Of the structures in PBEsol, 12 began from random distortions on the reported site, at charges of +1, 0 and −1. Where PBEsol left other forms near the best there, the lowest few were relaxed in r²SCAN+rVV10 too. That stage found no clearly lower state that is counted. Each of two sites of Se had its own search through the charges. The numbers here are for the site Se2, on which the defect costs least in r²SCAN+rVV10, to within 0.05 eV, at a charge of 0.", "The levels on the other site are only for information, and are from r²SCAN+rVV10's energies in the first supercell, counted from HSE06's valence-band top. On Se1 it costs 0.01 eV less in mid-gap, and has (0/−1) at 0.25 eV.", "Only the nearest neighbours are listed, so longer bonds may be left out.", "An element's sites are numbered in the order in which the structure lists them.", "Every value leaves out spin–orbit coupling, which in r²SCAN+rVV10 narrows the host's gap by 0.02 eV (3%).", "The host was relaxed with its symmetry kept. On a coarser k-mesh that both codes took, VASP's gap with the supercell's PAW files differs from our DFT code's in HSE06 by −0.017 eV (−1.5%), and in DD-RSH-CAM by −0.008 eV (−0.5%).", "DD-RSH-CAM's share of exact exchange comes from the electronic permittivity in r²SCAN, and wasn't made self-consistent. Fitted to the screening in the random-phase approximation on r²SCAN's bands, its inverse range is 1.18 Å⁻¹.", "The search can still miss a lower structure. In 91 settled defects of a random sample, twelve further random starting structures at each charge that they held lowered the least energy at some Fermi level by over 0.1 eV in 11, in r²SCAN's first supercell. The median of those falls was 0.4 eV (17% of the gap), and the largest 1.9 eV. Counting unstable charges too, 27 of 424 states fell by over 0.1 eV. This record's values include no such further random structures.", "To scale any error here, 0.1 eV is 8.7% of this crystal's gap in HSE06. The tests and other runs of ours that the methods' notes cite mostly used earlier builds of the programs."], "on r²SCAN+rVV10": ["Aligned by the mean electrostatic potential, HSE06's valence-band top lies 0.20 eV below r²SCAN+rVV10's, and its conduction-band bottom 0.17 eV above r²SCAN+rVV10's, whose gap is 0.79 eV with the supercell's settings. Unless it is said below, a deep level stays put while those edges move, so its depth changes by that edge's shift.", "With r²SCAN+rVV10, VASP also relaxed the states that are stable or nearly so in a larger supercell, of 128 atoms whose images lie 16.1 Å apart, and corrected them likewise. That changed their energies by +0.34 eV at +1, +0.09 eV at 0 and 0.00 eV at −1. In that cell they and the perfect crystal were last relaxed with four k-points in place of one, which by itself changed their energies by up to 0.01 eV, except that a state with a trapped or a widely spread carrier kept one, and takes that change from a state without it. The results include those changes, while the structures and the relaxation that follows a capture are the first cell's. Any other charge takes the change of the nearest one that was repeated. Counting from the valence-band top, the first cell alone gave (0/−1) at 0.26 eV.", "At a charge of 0 the hole has a wide orbital made of the band's own states, so that hole's energy is counted from the valence-band top, and moves with it from r²SCAN to HSE06.", "At a charge of −1, it has 3 In at 2.14 Å, where Se had 3 In at 2.64 Å, and lies 0.4 Å off the site. At a charge of 0, with one unpaired electron and 41% of the atoms' spin on one N, it has 3 In at 2.15 Å, where Se had 3 In at 2.64 Å, and lies 0.6 Å off the site.", "The following capture's numbers are only for information, and aren't settled, since a carrier has a wide orbital, which so small a cell confines. At a charge of 0 the defect can capture an electron from the conduction-band bottom, which frees 0.98 eV. The atoms then move, by 1.7 amu^½ Å in mass-weighted distance, and give 0.12 eV to phonons, so the emission peaks at 0.87 eV. Of that relaxation, 0.05 eV is the correction for the cell's size, mostly for the ions' polarisation beyond it. The motion and its forces are only those within the cell. They relax too little within the cell for the phonons' energy to be told from noise, but by a classical estimate the band is 0.18 eV wide at half its height at 300 K. As it came, that energy is 22 meV, for a Huang–Rhys factor of 5.3, which is only for information. The two states' parabolas cross 1.6 eV up, which is the classical barrier to capture without light. Any error in HSE06's gap passes into these energies.", "With the Fermi level at the valence-band top, the formation energy is 3.26 eV at a charge of +1. By these runs that charge is never stable, and in a larger cell the defect may not keep it.", "N₂ is taken as no richer than at 1000 K and 1 bar, and all else is at 0 K.", "The level (0/−1) is probably shallow, since nearly all of its depth is the correction for the cell's size.", "The chemical potentials rest on energies at 0 K in r²SCAN+rVV10, by our DFT code, of the elements, the host and any competing phases, each relaxed within its symmetry and searched for lower magnetic states in small cells. Those phases were picked from lists of known and predicted crystals by earlier calculations and learned potentials' estimates, so one may have been missed. Unmeasured cells that seem to be only the host with a little of the guest weren't counted."], "on HSE06": ["Our DFT code then relaxed the perfect cell and three of the defect's structures in HSE06, on the same lattice but without dispersion forces. The perfect cell's atoms moved by up to 0.03 Å, which gained 0.04 eV, and the defect's structures were given the same moves beforehand. The valence-band top and the gap of 1.15 eV are HSE06's by our DFT code for the crystal's own cell, whose atoms were relaxed likewise, but on a k-mesh and with its symmetry kept. That narrowed the gap by 0.01 eV.", "At each structure's end our DFT code searched for a lower electronic state, with the net spin free. The atoms were held in that search, so it can miss a state that is lower only once they have moved. For the states that count it found none more than 0.03 eV lower.", "With r²SCAN+rVV10, VASP also relaxed the states that are stable or nearly so in a larger supercell, of 128 atoms whose images lie 16.1 Å apart, and corrected them likewise. That changed their energies by +0.34 eV at +1, +0.09 eV at 0 and 0.00 eV at −1. In that cell they and the perfect crystal were last relaxed with four k-points in place of one, which by itself changed their energies by up to 0.01 eV, except that a state with a trapped or a widely spread carrier kept one, and takes that change from a state without it. HSE06 wasn't run in that cell, and its energies at those charges are given the same changes. Any other charge takes the change of the nearest one that was repeated.", "As the Fermi level rises through the gap, the defect's charge goes from 0 to −1. (0/−1) lies 0.30 eV above the valence-band top and 0.85 eV below the conduction-band bottom. No positive state was found to be stable in the gap (though the crossing (+1/0) lies only 0.42 eV inside the valence band).", "Counting from the valence-band top, the study from r²SCAN+rVV10's energies, in HSE06's gap of 1.16 eV on r²SCAN's structure, has (0/−1) at 0.17 eV.", "At a charge of −1, it has 3 In at 2.12 Å, where Se had 3 In at 2.63 Å, and lies 0.5 Å off the site. At a charge of 0, with one unpaired electron and 55% of the atoms' spin on one N, it has 3 In at 2.14 Å, where Se had 3 In at 2.63 Å, and lies 0.6 Å off the site.", "The defect's own relaxation in HSE06 gained 0.02 eV at +1, 0.02 eV at 0 and 0.02 eV at −1.", "At a charge of 0 the defect can capture an electron from the conduction-band bottom, which frees 0.85 eV. The atoms then move, by 2.0 amu^½ Å in mass-weighted distance, and give 0.17 eV to phonons, so the emission peaks at 0.67 eV. Of that relaxation, 0.06 eV is the correction for the cell's size, mostly for the ions' polarisation beyond it. The motion and its forces are only those within the cell. By the forces that set off that motion, the phonons' mean energy is 22 meV, and so the Huang–Rhys factor is 7.7. That makes the band 0.15 eV wide at half its height in the cold, and 0.23 eV at 300 K. The two states' parabolas cross 0.66 eV up, which is the classical barrier to capture without light. Any error in HSE06's gap passes into these energies. Stiff modes rule the phonons' mean energy, so the Huang–Rhys factor is a lower bound. This hybrid's light, as it's calculated here, wasn't checked against measurement. This capture's relaxation rests on one k-point in the first supercell, and has no usable check on more. "], "on DD-RSH-CAM": ["Our DFT code then relaxed the perfect cell and three of the defect's structures in DD-RSH-CAM, on the same lattice but without dispersion forces. The perfect cell's atoms moved by up to 0.01 Å, which gained 0.04 eV, and the defect's structures were given the same moves beforehand. The valence-band top and the gap of 1.45 eV are DD-RSH-CAM's by our DFT code for the crystal's own cell, whose atoms were relaxed likewise, but on a k-mesh and with its symmetry kept. That narrowed the gap by 0.03 eV. DD-RSH-CAM's share of exact exchange falls from 100% at short range to 14% at long range, which is the inverse of the crystal's electronic permittivity, and is half way between at 0.4 Å.", "At each structure's end our DFT code searched for a lower electronic state, with the net spin free. The atoms were held in that search, so it can miss a state that is lower only once they have moved. At a charge of +1 it found a state 0.14 eV lower, with a net moment of 0.0 μB, which isn't counted, since a carrier is in a band or a wide orbital there, which gains too much by exchange with itself in so small a cell.", "With r²SCAN+rVV10, VASP also relaxed the states that are stable or nearly so in a larger supercell, of 128 atoms whose images lie 16.1 Å apart, and corrected them likewise. That changed their energies by +0.34 eV at +1, +0.09 eV at 0 and 0.00 eV at −1. In that cell they and the perfect crystal were last relaxed with four k-points in place of one, which by itself changed their energies by up to 0.01 eV, except that a state with a trapped or a widely spread carrier kept one, and takes that change from a state without it. DD-RSH-CAM wasn't run in that cell, and its energies at those charges are given the same changes. Any other charge takes the change of the nearest one that was repeated.", "As the Fermi level rises through the gap, the defect's charge goes from 0 to −1. (0/−1) lies 0.55 eV above the valence-band top and 0.90 eV below the conduction-band bottom. No positive state was found to be stable in the gap (though the crossing (+1/0) lies only 0.47 eV inside the valence band).", "Counting from the valence-band top, the study from r²SCAN+rVV10's energies, in HSE06's gap of 1.2 eV, has (0/−1) at 0.17 eV. That puts (0/−1) 0.98 eV below HSE06's conduction-band bottom.", "At a charge of −1, it has 3 In at 2.09 Å, where Se had 3 In at 2.63 Å, and lies 0.5 Å off the site. At a charge of 0, with one unpaired electron and 74% of the atoms' spin on one N, it has 3 In at 2.15 Å, where Se had 3 In at 2.63 Å, and lies 0.7 Å off the site.", "The defect's own relaxation in DD-RSH-CAM gained 0.03 eV at +1, 0.05 eV at 0 and 0.03 eV at −1.", "At a charge of 0 the defect can capture an electron from the conduction-band bottom, which frees 0.90 eV. The atoms then move, by 2.9 amu^½ Å in mass-weighted distance, and give 0.29 eV to phonons, so the emission peaks at 0.60 eV. Of that relaxation, 0.07 eV is the correction for the cell's size, mostly for the ions' polarisation beyond it. The motion and its forces are only those within the cell. By the forces that set off that motion, the phonons' mean energy is 22 meV, and so the Huang–Rhys factor is 14. That makes the band 0.19 eV wide at half its height in the cold, and 0.30 eV at 300 K. The two states' parabolas cross 0.31 eV up, which is the classical barrier to capture without light. Any error in DD-RSH-CAM's gap passes into these energies. Stiff modes rule the phonons' mean energy, so the Huang–Rhys factor is a lower bound. This hybrid's light, as it's calculated here, wasn't checked against measurement. This capture's relaxation rests on one k-point in the first supercell, and has no usable check on more. "]}, "run_times": ["HSE06 single point, with a search for lower states, in our DFT code, 2 runs (48 atoms): 320 to 411 s each on 8 vCPUs (AMD EPYC, Intel Xeon).", "HSE06 relaxation, with a search for lower states, in our DFT code, 4 runs (48 atoms): 393 to 871 s each on 8 vCPUs (AMD EPYC, Intel Xeon).", "HSE06 band edges of the host in our DFT code, 2 runs (4 atoms): 13 to 32 s each on 16 vCPUs (AMD EPYC, Intel Xeon).", "HSE06 relaxation of the host's own cell in our DFT code (4 atoms): 19 s on 8 vCPUs (Intel Xeon).", "DD-RSH-CAM single point, with a search for lower states, in our DFT code, 2 runs (48 atoms): 493 to 515 s each on 8 vCPUs (AMD EPYC, Intel Xeon).", "DD-RSH-CAM relaxation, with a search for lower states, in our DFT code, 4 runs (48 atoms): 877 to 2,019 s each on 8 vCPUs (AMD EPYC, Intel Xeon).", "DD-RSH-CAM band edges of the host in our DFT code, 2 runs (4 atoms): 20 to 46 s each on 16 vCPUs (AMD EPYC, Intel Xeon).", "DD-RSH-CAM relaxation of the host's own cell in our DFT code (4 atoms): 23 s on 8 vCPUs (Intel Xeon).", "HSE06 single point of a reference in our DFT code, 2 runs (2 to 3 atoms): 8 to 26 s each on 8 vCPUs (AMD EPYC).", "r²SCAN+rVV10 single point, with a search for lower states, in our DFT code, 3 runs (48 atoms): 75 to 169 s each on 8 vCPUs (AMD EPYC, Intel Xeon).", "r²SCAN+rVV10 single point of a reference in our DFT code, 2 runs (2 to 3 atoms): 3 to 6 s each on 8 vCPUs (AMD EPYC, Intel Xeon)."]}